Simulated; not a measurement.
{"formula": "Cs2HgI4", "space_group": "P2_1/m", "property": "refractive index and optical absorption", "method": {"name": "r²SCAN+rVV10 by independent particles, moved to HSE06's gap, without excitons, local fields, phonons or spin–orbit coupling", "program": "dft", "known_error": "In our tests on 54 crystals with direct gaps over 1.2 eV, it missed the refractive index measured below the gap by 3% on average, while Abbe numbers were about a quarter too high, and absorption near the edge was often only half the measured."}, "notes": ["If p, d or f levels of Hg and I form a band edge, spin–orbit coupling mixes them, which can shrink the spread between polarisations.", "The onsets share the error of HSE06's gap. In our tests on 150 semiconductors to which it gave 1 to 4 eV, HSE06 missed the measured gap by 0.3 eV on average, and was up to about 1 eV too narrow in ionic ones.", "The remaining notes are on the crystal's structure and ground state.", "A measured crystal that otherwise matches it is reported with a distortion to a lower symmetry, which the calculated one lacks.", "The gap of a halide in r²SCAN+rVV10 is typically 25 to 35% too narrow, by our tests.", "With spin–orbit coupling a gap in r²SCAN+rVV10 is usually too narrow, so it needn't be nearer the real one than the gap without."], "caution": "Some of these results are doubtful; see the notes after them.", "structure": {"cell": {"a": 7.735, "b": 8.29, "c": 11.008, "beta": 110.67}, "sites": [["Cs", "2e", 0.1935, 0.25, 0.0357], ["Cs", "2e", 0.2991, 0.25, 0.5915], ["Hg", "2e", 0.8126, 0.25, 0.222], ["I", "2e", 0.5779, 0.25, 0.3635], ["I", "2e", 0.6376, 0.25, 0.9469], ["I", "4f", 0.0514, 0.5169, 0.2863]], "relaxed_in": "r²SCAN+rVV10", "starting_structure": "a calculated one from the Materials Project"}, "values": {"refractive_index_at_long_wavelengths": 1.96, "electronic_permittivity": 3.83, "refractive_index_at_589_nm": 2.06, "refractive_index_at_589_nm_by_polarisation": {"at 45° from a": 2.03, "at 24° from c": 2.05, "along b": 2.11}, "birefringence_at_long_wavelengths": 0.033, "birefringence_at_589_nm": 0.078, "abbe_number": 9.7, "onset_of_direct_absorption_at_1_per_μm_eV": 2.85, "onset_above_band_gap_eV": 0.02, "onset_of_direct_absorption_at_10_per_μm_eV": 3.35, "direct_absorption_at_589_nm_per_μm": 0, "efficiency_of_an_ideal_solar_cell_0.5_μm_thick_by_direct_absorption_percent": 6.3}, "ground_state": {"method": "r²SCAN+rVV10", "program": "dft", "energy_above_hull_meV_per_atom": 0, "magnetic_order": "none"}, "notes_on_the_results": {"notes": ["Every transition is moved up by 0.59 eV, which makes the least direct gap 2.82 eV, as in HSE06. That is also its band gap.", "The transition across r²SCAN+rVV10's least direct gap, at Γ, is allowed: its Kane energy 2|p|²/m is 1.88 eV, as a mean over polarisations.", "Some polarisation reaches 1 per μm at 2.82 eV, and at 3.29 eV all of them do, a spread of 0.46 eV. The first polarisation lies along b and the last at 19° from c, 90° apart.", "Up to 10 eV, the mean ε₂, smoothed by 0.1 eV, has peaks of 2.3 at 4.0 eV, 2.3 at 5.3 eV and 5.9 at 7.0 eV.", "Sunlight (AM1.5G) offers 2.9 mA/cm² above the band gap of 2.82 eV, of which a film 500 nm thick on a mirror, with no reflection at its front, absorbs 2.7. With only the radiative loss of a perfect absorber with that gap, a film's efficiency would be 6.3%.", "Spin–orbit coupling, which is left out, narrows the least direct gap by 0.21 eV, and may move the onsets by as much. The Abbe number would be lower, with the edge so near to blue light."]}, "run_times": {"this_property": ["HSE06 single point with band energies (14 atoms, 18 k-points, bands at 5 k-points): 31 s on 32 vCPUs (AMD EPYC).", "r²SCAN+rVV10 single point with independent-particle optics (14 atoms, 24 k-points, 214 bands, k·p interpolation between the k-points): 2.5 min on 4 vCPUs (AMD EPYC).", "r²SCAN+rVV10 single point with independent-particle optics (14 atoms, 24 k-points, 1 k-point for the optics, 34 empty bands): 61 s on 4 vCPUs (AMD EPYC).", "Together these used 30 vCPU-minutes."]}}